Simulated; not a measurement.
{"formula": "Cs2NbF7", "space_group": "C2/c", "property": "orbital make-up of the electronic states", "method": {"name": "r²SCAN, with Löwdin's projections of the states", "program": "our DFT code", "known_error": "In our tests on 61 crystals, our DFT code and VASP agreed within 0.05 eV on a centre and 1 point on a share nine times in ten, but another choice of orbitals often changes a share by 10 to 60% of itself, and typically moves a centre by 0.1 eV, or by 0.3 for an early metal's d and 0.7 for a metal's p."}, "notes": ["Our DFT code projects the states on free atoms' orbitals, made orthogonal by Löwdin's method, and our own script averages over energy, so counts and shares are approximate.", "A shell's centre is the mean energy of the middle 80% of its filled states, over all its element's atoms, and its marks are the means around their 10% and 90% points. Its count includes its share of the bonds, so a formally empty shell has one too.", "What a shell has below the lowest energy that is counted, as in the 2s bands of N, O and F, is left out, so its count can be short.", "Energies are from the valence-band top, and states are counted down to −12 eV, or −17 for Cs 5p. A shell may have gaps between its marks, so its centre is a mean and needn't be a level. Weight in a distant band can pull a mark far out, and the centre too.", "The shares of the highest filled and the lowest empty state are means over any states that are degenerate with them. Those within 0.3 eV can differ, since a flatter band nearby can outweigh that state.", "The rest of the states lies in shells that aren't named, such as most elements' outer s, or in no orbital, as between the atoms. Most metals' empty p shells aren't projected on, so their neighbours' counts and shares take in part of that weight.", "The empty d shell of Cs isn't projected on, so the other atoms' shares take in part of that weight.", "These states are calculated without spin–orbit coupling, which would split Cs 5p.", "The remaining notes are on the crystal's structure and ground state.", "The gap of a halide in r²SCAN is typically 25 to 35% too narrow, by our tests."], "values": {"filled_shells": {"Cs 5p": {"electrons_per_atom": 6.0, "centre_eV": -4.52, "lower_mark_eV": -5.0, "upper_mark_eV": -3.0}, "Nb 4d": {"electrons_per_atom": 2.1, "centre_eV": -3.4, "lower_mark_eV": -4.3, "upper_mark_eV": -2.9}, "F 2p": {"electrons_per_atom": 5.6, "centre_eV": -1.68, "lower_mark_eV": -3.6, "upper_mark_eV": -0.3}}, "shares_within_0.3_eV_of_the_valence_band_top_percent": {"F 2p": 98, "the rest": 2}, "shares_within_0.3_eV_of_the_conduction_band_bottom_percent": {"Nb 4d": 72, "F 2p": 22, "the rest": 7}, "shares_of_the_highest_filled_state_percent": {"F 2p": 99, "the rest": 1}, "shares_of_the_lowest_empty_state_percent": {"Nb 4d": 72, "F 2p": 21, "the rest": 7}}, "structure": {"cell": {"a": 15.099, "b": 6.98, "c": 9.544, "beta": 131.87}, "sites": [["Cs", "8f", 0.171, 0.0245, 0.2412], ["Nb", "4e", 0, 0.5551, 0.25], ["F", "4e", 0, 0.8454, 0.25], ["F", "8f", 0.0707, 0.3743, 1.0031], ["F", "8f", 0.0982, 0.3289, 0.3985], ["F", "8f", 0.1494, 0.3892, 0.8116]], "relaxed_in": "r²SCAN", "starting_structure": "a calculated one from the Alexandria database"}, "ground_state": {"method": "r²SCAN", "program": "our DFT code", "energy_above_hull_meV_per_atom": 21, "magnetic_order": "none"}, "notes_on_the_results": {"notes": ["The highest energy at which Cs 5p holds most of the states is −4.27 eV, and the next band begins 0.40 eV above that.", "The remaining notes are on the crystal's structure and ground state.", "The crystal lies 21 meV per atom above another structure of this formula, one built by analogy with a form of K₂NbF₇, in space group P2_1/c."]}, "run_times": {"this_property": ["Our DFT code, r²SCAN single point with density of states (20 atoms, 5×5×5 k-mesh, 10×10×10 k-mesh for the density of states): 56 s on 16 vCPUs (AMD EPYC)."]}}